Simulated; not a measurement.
{"formula": "Y2TeO6", "space_group": "P2_12_12_1", "property": "phonon spectrum", "method": {"name": "harmonic phonons by finite displacements in r²SCAN", "program": "The DFT code for the forces and phonopy 4.13 for the interpolation, with our own scripts for the force constants and sums", "known_error": "In our tests of r²SCAN on insulators without moments, the highest optical frequency at Γ, without any longitudinal shift, was typically 1.3% from the measured one (91 crystals) and the entropy at 298 K 1.2% (62), with nine in ten within about 6 and 4%, but one soft polar mode was 30% too low."}, "notes": ["The force constants are from frozen waves at 8 distinct wavevectors, on a superlattice that is at least 10 Å across.", "The LO–TO splitting is from Born charges and ε∞ found by perturbation theory with r²SCAN.", "The optical frequencies at Γ are without the shift of the longitudinal modes.", "The sums over the modes are given whether or not the crystal survives to each temperature, and leave out anharmonicity and thermal expansion.", "An instability between the calculated wavevectors could be missed, as could a weak one to a uniform strain.", "The Debye temperature is that of a Debye spectrum with the same mean frequency, and can lie far from the usual one, which rests on the sound waves.", "The dispersion's lines are in the reciprocal axes of the conventional cell, and run from Γ up to the wave that doubles the primitive cell. A point with * is interpolated, which is least sure for the lowest branches, and can make a real mode imaginary. At ζ = 0 the longitudinal modes have their shift for that direction. Only the lowest and the highest modes are listed, and … stands for the rest.", "Wavevectors q are in the reciprocal axes of the conventional cell.", "The values leave out spin–orbit coupling.", "The remaining notes are on the crystal's structure and ground state.", "The gap in r²SCAN is typically 20 to 30% too narrow, by our tests."], "caution": "The crystal's structure or ground state is in some doubt; see the notes after the results.", "values": {"has_imaginary_modes": false, "highest_frequency_cm-1": 767, "optical_frequencies_at_gamma_cm-1": [86, 89, 98, 99, 103, 114, 124, 126, 129, 134, 145, 146, 148, 151, 159, 163, 166, 166, 169, 173, 179, 180, 188, 190, 192, 201, 202, 210, 211, 216, 218, 222, 223, 223, 233, 239, 250, 254, 259, 268, 273, 276, 277, 279, 292, 305, 305, 312, 317, 328, 330, 334, 337, 340, 341, 346, 350, 363, 368, 384, 390, 410, 421, 424, 427, 432, 457, 462, 463, 476, 490, 494, 506, 507, 515, 518, 530, 543, 554, 564, 568, 574, 578, 592, 600, 603, 620, 622, 622, 641, 644, 647, 649, 657, 658, 675, 689, 691, 695, 715, 721, 732, 736, 742, 759], "highest_longitudinal_frequency_at_gamma_cm-1": 767, "frequencies_at_zone_boundary_cm-1": {"q = (0, 0, 1/2)": [54, 54, 56, 56, 100, 100, 106, 106, 117, 117, 127, 127, 130, 130, 145, 145, 156, 156, 167, 167, 171, 171, 177, 177, 180, 180, 187, 187, 202, 202, 203, 203, 218, 218, 222, 222, 234, 234, 252, 252, 259, 259, 277, 277, 280, 280, 291, 291, 303, 303, 315, 315, 333, 333, 335, 335, 341, 341, 344, 344, 366, 366, 390, 390, 424, 424, 430, 430, 454, 454, 464, 464, 490, 490, 507, 507, 509, 509, 536, 536, 552, 552, 574, 574, 578, 578, 603, 603, 608, 608, 624, 624, 641, 641, 648, 648, 657, 657, 686, 686, 706, 706, 719, 719, 739, 739, 761, 761], "q = (0, 1/2, 0)": [57, 57, 64, 64, 99, 99, 104, 104, 112, 112, 122, 122, 135, 135, 149, 149, 154, 154, 161, 161, 168, 168, 184, 184, 186, 186, 200, 200, 204, 204, 207, 207, 218, 218, 218, 218, 238, 238, 242, 242, 260, 260, 267, 267, 276, 276, 287, 287, 300, 300, 316, 316, 330, 330, 337, 337, 340, 340, 348, 348, 378, 378, 383, 383, 416, 416, 430, 430, 443, 443, 476, 476, 488, 488, 505, 505, 515, 515, 536, 536, 555, 555, 562, 562, 583, 583, 592, 592, 608, 608, 631, 631, 644, 644, 650, 650, 666, 666, 687, 687, 709, 709, 725, 725, 735, 735, 754, 754], "q = (0, 1/2, 1/2)": [76, 76, 80, 80, 87, 87, 89, 89, 121, 121, 132, 132, 134, 134, 145, 145, 156, 156, 157, 157, 167, 167, 179, 179, 189, 189, 189, 189, 198, 198, 205, 205, 216, 216, 217, 217, 246, 246, 246, 246, 261, 261, 270, 270, 277, 277, 286, 286, 306, 306, 308, 308, 334, 334, 334, 334, 340, 340, 346, 346, 379, 379, 380, 380, 424, 424, 428, 428, 449, 449, 464, 464, 501, 501, 502, 502, 514, 514, 536, 536, 556, 556, 559, 559, 583, 583, 592, 592, 613, 613, 626, 626, 646, 646, 649, 649, 672, 672, 679, 679, 713, 713, 716, 716, 739, 739, 754, 754], "q = (1/2, 0, 0)": [78, 78, 99, 99, 105, 105, 112, 112, 118, 118, 123, 123, 134, 134, 143, 143, 147, 147, 164, 164, 164, 164, 181, 181, 183, 183, 190, 190, 197, 197, 207, 207, 215, 215, 222, 222, 236, 236, 243, 243, 260, 260, 270, 270, 276, 276, 287, 287, 288, 288, 313, 313, 327, 327, 332, 332, 349, 349, 361, 361, 383, 383, 405, 405, 425, 425, 438, 438, 445, 445, 472, 472, 486, 486, 492, 492, 506, 506, 524, 524, 552, 552, 572, 572, 594, 594, 603, 603, 610, 610, 633, 633, 645, 645, 646, 646, 660, 660, 696, 696, 706, 706, 714, 714, 733, 733, 748, 748], "q = (1/2, 0, 1/2)": [85, 85, 93, 93, 106, 106, 108, 108, 124, 124, 126, 126, 131, 131, 136, 136, 147, 147, 159, 159, 179, 179, 180, 180, 185, 185, 192, 192, 196, 196, 204, 204, 213, 213, 220, 220, 235, 235, 238, 238, 264, 264, 274, 274, 275, 275, 283, 283, 290, 290, 313, 313, 325, 325, 328, 328, 349, 349, 361, 361, 387, 387, 405, 405, 427, 427, 435, 435, 444, 444, 476, 476, 486, 486, 494, 494, 510, 510, 514, 514, 558, 558, 570, 570, 592, 592, 608, 608, 608, 608, 636, 636, 642, 642, 645, 645, 661, 661, 691, 691, 709, 709, 712, 712, 737, 737, 746, 746], "q = (1/2, 1/2, 0)": [88, 88, 94, 94, 105, 105, 109, 109, 117, 117, 125, 125, 132, 132, 142, 142, 151, 151, 160, 160, 167, 167, 181, 181, 188, 188, 192, 192, 203, 203, 206, 206, 210, 210, 216, 216, 233, 233, 240, 240, 267, 267, 268, 268, 275, 275, 279, 279, 298, 298, 302, 302, 334, 334, 335, 335, 349, 349, 357, 357, 394, 394, 397, 397, 429, 429, 433, 433, 455, 455, 457, 457, 491, 491, 496, 496, 508, 508, 521, 521, 553, 553, 570, 570, 596, 596, 599, 599, 620, 620, 624, 624, 642, 642, 644, 644, 676, 676, 681, 681, 708, 708, 715, 715, 736, 736, 747, 747], "q = (1/2, 1/2, 1/2)": [91, 91, 91, 91, 103, 103, 103, 103, 123, 123, 123, 123, 138, 138, 138, 138, 155, 155, 155, 155, 175, 175, 175, 175, 193, 193, 193, 193, 203, 203, 203, 203, 213, 213, 213, 213, 233, 233, 233, 233, 271, 271, 271, 271, 276, 276, 276, 276, 298, 298, 298, 298, 334, 334, 334, 334, 353, 353, 353, 353, 398, 398, 398, 398, 431, 431, 431, 431, 456, 456, 456, 456, 494, 494, 494, 494, 513, 513, 513, 513, 564, 564, 564, 564, 596, 596, 596, 596, 624, 624, 624, 624, 642, 642, 642, 642, 678, 678, 678, 678, 711, 711, 711, 711, 742, 742, 742, 742]}, "dispersion_cm-1": {"(ζ, 0, 0)": {"ζ = 0": [0, 0, 0, 86, 89, 98, 99, 103, 114, 124, 126, 129, 134, 145, 146, 149, 152, "…", 732, 736, 737, 742, 767], "ζ = 1/4*": [52, 57, 88, 97, 100, 104, 112, 113, 117, 122, 124, 132, 135, 135, 140, "…", 729, 730, 737, 744, 759], "ζ = 1/2": [78, 78, 99, 99, 105, 105, 111, 111, 118, 118, 123, 123, 134, 134, 143, 143, 147, 147, 164, 164, 164, 164, 181, 181, 183, 183, 190, 190, 197, 197, "…", 696, 696, 706, 706, 714, 714, 733, 733, 748, 748]}, "(0, ζ, 0)": {"ζ = 0": [0, 0, 0, 86, 89, 98, 99, 103, 114, 124, 127, 129, 134, 146, 146, 148, 151, "…", 728, 732, 736, 754, 759], "ζ = 1/4*": [30, 33, 57, 78, 89, 94, 102, 102, 110, 122, 124, 133, 138, 141, 144, 150, "…", 727, 734, 736, 754, 757], "ζ = 1/2": [57, 57, 64, 64, 99, 99, 104, 104, 112, 112, 122, 122, 135, 135, 149, 149, 154, 154, 161, 161, 168, 168, 184, 184, 186, 186, 200, 200, 204, 204, "…", 687, 687, 709, 709, 725, 725, 735, 735, 754, 754]}, "(0, 0, ζ)": {"ζ = 0": [0, 0, 0, 86, 89, 98, 99, 103, 114, 124, 126, 129, 139, 145, 146, 148, 151, "…", 723, 736, 742, 759, 762], "ζ = 1/4*": [28, 29, 52, 77, 82, 95, 101, 107, 122, 123, 127, 130, 137, 139, 142, "…", 722, 737, 741, 760, 761], "ζ = 1/2": [54, 54, 56, 56, 100, 100, 106, 106, 117, 117, 127, 127, 130, 130, 145, 145, 156, 156, 167, 167, 171, 171, 177, 177, 180, 180, 187, 187, 202, 202, "…", 686, 686, 706, 706, 719, 719, 739, 739, 761, 761]}}, "density_of_states": {"bin_width_cm-1": 40, "percent_of_modes": [0, 2, 7, 9, 9, 9, 7, 5, 7, 3, 4, 4, 6, 3, 5, 5, 5, 5, 4, 0]}, "mean_frequency_cm-1": 370, "mean_frequency_by_element_cm-1": {"Y": 187, "Te": 265, "O": 449}, "debye_temperature_of_the_mean_frequency_K": 710, "widest_gap_cm-1": 0, "zero_point_energy_meV_per_atom": 68.8, "vibrational_free_energy_meV_per_atom": {"50 K": 69, "100 K": 67, "200 K": 59, "298 K": 43, "600 K": -40, "1000 K": -206}, "vibrational_entropy_J_per_K_mol_atoms": {"50 K": 1.0, "100 K": 4.3, "200 K": 11.9, "298 K": 18.6, "600 K": 33.4, "1000 K": 45.5}, "isochoric_heat_capacity_J_per_K_mol_atoms": {"50 K": 2.5, "100 K": 7.5, "200 K": 14.7, "298 K": 18.8, "600 K": 23.0, "1000 K": 24.2}, "isochoric_specific_heat_at_298_K_J_per_g_K": 0.42, "mean_on_site_force_constant_N_per_m": {"Y": 223, "Te": 773, "O": 222}, "rms_displacement_along_one_axis_at_298_K_Å": {"Y": 0.066, "Te": 0.056, "O": 0.082}, "rms_displacement_along_one_axis_at_0_K_Å": {"Y": 0.035, "Te": 0.028, "O": 0.056}, "rms_displacement_by_axis_at_298_K_Å": {"Y": {"a": 0.066, "b": 0.066, "c": 0.066}, "Te": {"a": 0.055, "b": 0.056, "c": 0.056}, "O": {"a": 0.083, "b": 0.083, "c": 0.079}}}, "structure": {"cell": {"a": 5.264, "b": 9.074, "c": 9.944}, "sites": [["Y", "4a", 0.02, 0.1037, 0.4619], ["Y", "4a", 0.0381, 0.2173, 0.8649], ["Te", "4a", 0.0386, 0.4949, 0.352], ["O", "4a", 0.0858, 0.8452, 0.0289], ["O", "4a", 0.1676, 0.9482, 0.2985], ["O", "4a", 0.1824, 0.6402, 0.8214], ["O", "4a", 0.1874, 0.6402, 0.2386], ["O", "4a", 0.2321, 0.1139, 0.0701], ["O", "4a", 0.2428, 0.5853, 0.4944]], "relaxed_in": "r²SCAN", "starting_structure": "a measured one from the Crystallography Open Database"}, "ground_state": {"method": "r²SCAN", "program": "dft", "energy_above_hull_meV_per_atom": 0, "magnetic_order": "none"}, "notes_on_the_results": {"notes": ["The zone's boundary is listed only where a wave doubles the cell. The softest mode there has 47% of its kinetic energy on Y, 32% on Te and 22% on O.", "The spectrum has no gap wider than 6 cm⁻¹.", "The remaining notes are on the crystal's structure and ground state.", "Learned potentials relaxed some other structures of this formula and put them higher, and DFT didn't calculate them, so one may still be lower."]}, "run_times": {"this_property": ["r²SCAN single point (36 atoms, 32 k-points): 68 s on 4 vCPUs (AMD EPYC).", "r²SCAN single point, 246 runs: from 12 s (36 atoms, 32 k-points) to 65 s (72 atoms, 16 k-points) on 16 vCPUs, summing to 2.2 h.", "r²SCAN DFPT permittivity and Born charges with their ground state (36 atoms, 24 k-points, further k-points of its own for the field's response): 56 s on 16 vCPUs (AMD EPYC).", "phonopy, phonon spectrum and thermal properties from given force constants (36 atoms): 7 s on 4 vCPUs (AMD EPYC).", "phonopy, phonon density of states from given force constants (36 atoms): 3 s on 4 vCPUs (AMD EPYC).", "phonopy, phonon dispersion from given force constants (36 atoms): 2 s on 4 vCPUs (AMD EPYC).", "Together these used 36 vCPU-hours."]}}